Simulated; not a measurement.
{"property": "how strain changes a hop's barrier", "host": "bcc Ta", "formula": "Ta", "defect": "an interstitial B", "symbol": "B_i", "method": "Plane-wave PAW DFT, in a supercell of 128 sites with 4×4×4 k-points, Methfessel–Paxton smearing of 0.2 eV and the defect's own symmetry, at 0 K and without vibrations, dispersion or spin–orbit coupling. The starts are the lowest form and the highest saddle of the lowest path for long-range travel that a search with elastic bands had found in r²SCAN, without strain and with an older build. PBEsol relaxed the atoms to 0.005 eV/Å without strain, and to 0.01 at each strain of the series. The saddle, to twice those forces, came from a minimum-mode search on 2×2×2 k-points that tested its curvature and order once but not its ends, and was mostly followed by relaxations across that mode and our own Newton steps along it. r²SCAN and RPBE each moved the atoms again, without strain. Each method has its own lattice and elastic constants, and its cutoff's middle is 390 eV in PBEsol, 450 eV in r²SCAN and 390 eV in RPBE. Each relaxed cell was searched for lower electronic states of that symmetry. A strained one starts from the unstrained structure and magnetic order, so another form may come lower under strain. Dipoles come from the stress less the perfect supercell's, averaged over the defect's own symmetry.", "known_error": "This kind missed its check against measurements. The main methods missed five measured migration volumes, all small and four of them in metals, by 93% of their mean size on average, and one in its sign. PBEsol came within 15% on average of ten activation volumes of diffusion in Cu, Ag, Au and Al, but those are mostly the vacancy's formation. Five interstitials' anisotropies at rest in bcc metals came within 4% on average, though four were measured only as one range. No compound or saddle's anisotropy was checked. The k-mesh suits the barrier and the migration volume, in which its error mostly cancels, but is coarse for each state's own relaxation volume and dipole. ", "definitions": "Strain and stress are positive in tension. The conventional cell's a lies along x and its b in the plane of x and y, and tensors are listed as xx, yy, zz, yz, xz and xy. The elastic dipole is minus the formation energy's slope in the strain, with the atoms' chemical potentials fixed. The relaxation volume is that energy's slope in the pressure, where 1 Å³ is 6.24 meV/GPa. It's the crystal's change of volume at a fixed number of sites. An atom's listed neighbours are only its nearest, and may leave out bonds that are over about a tenth longer. The barrier is the saddle's energy over the lowest form's, which needn't lie beside it, and leaves out the defect's formation. The migration dipole is the saddle's less the mean over the lowest form's orientations, and a positive migration volume means that pressure raises the barrier. Under biaxial strain the crystal is a film on the named plane with a free face, and under uniaxial stress a bar along the named direction with free sides, both by linear elasticity. Slopes are for the printed orientation under each equivalent plane or direction. The series takes at each sign the one that lowers the energy most, as if the defect could turn, and does so for the form and the saddle separately, so it gives the easiest copy of this hop, which needn't be enough for long-range travel. The barrier's slopes hold only while a strain splits the lowest form's orientations by less than kT.", "notes": [], "host_crystal": {"space_group": "Im-3m", "a_b_c_Å": {"PBEsol": [3.281, 3.281, 3.281], "r²SCAN": [3.304, 3.304, 3.304], "RPBE": [3.339, 3.339, 3.339]}, "volume_per_atom_Å3": {"PBEsol": 17.65, "r²SCAN": 18.04, "RPBE": 18.61}, "bulk_modulus_GPa": {"PBEsol": 206, "r²SCAN": 201, "RPBE": 186}, "elastic_constants_in_PBEsol_GPa": {"C11": 286, "C12": 166, "C44": 77}}, "lowest_form": {"structure_in_PBEsol": {"point_group_within_0.04_Å": "4/mmm", "in_words": "One B lies between the sites, with 2 Ta at 2.09 Å and 4 Ta at 2.26 Å. The host's other largest moves are Ta by 0.45 Å and Ta by 0.45 Å.", "nearest_atoms_Å": ["B 0.00 0.00 0.00", "Ta 0.00 2.09 0.00", "Ta 0.00 -2.09 0.00", "Ta 1.59 0.00 1.59", "Ta -1.59 0.00 1.59", "Ta -1.59 0.00 -1.59", "Ta 1.59 0.00 -1.59"]}, "Bader_charges_and_volumes_in_PBEsol": "B -1.54 e and 10.4 Å³", "elastic_dipole_eV": {"PBEsol": [9.5, 19.4, 9.5, 0.0, 0.0, 0.0], "r²SCAN": [9.4, 19.0, 9.4, 0.0, 0.0, 0.0], "RPBE": [8.8, 18.2, 8.8, 0.0, 0.0, 0.0]}, "relaxation_volume_Å3": {"PBEsol": 10.0, "r²SCAN": 10.1, "RPBE": 10.3}}, "saddle": {"structure_in_PBEsol": {"point_group_within_0.04_Å": "-42m", "in_words": "One B lies between the sites, with 4 Ta at 2.12 Å and 4 Ta at 2.85 Å.", "nearest_atoms_Å": ["B 0.00 0.00 0.00", "Ta 1.93 0.00 0.87", "Ta -1.93 0.00 0.87", "Ta 0.00 1.93 -0.87", "Ta 0.00 -1.93 -0.87", "Ta 0.00 -1.60 2.35", "Ta 0.00 1.60 2.35", "Ta -1.60 0.00 -2.35", "Ta 1.60 0.00 -2.35"]}, "Bader_charges_and_volumes_in_PBEsol": "B -1.33 e and 10.8 Å³", "elastic_dipole_eV": {"PBEsol": [17.1, 17.1, 4.8, 0.0, 0.0, 0.0], "r²SCAN": [16.6, 16.6, 4.6, 0.0, 0.0, 0.0], "RPBE": [15.9, 15.9, 4.5, 0.0, 0.0, 0.0]}, "relaxation_volume_Å3": {"PBEsol": 10.1, "r²SCAN": 10.1, "RPBE": 10.4}}, "hop": {"largest_moves_between_its_ends": "B by (0.0, 0.0, 1.6) Å", "barrier_eV": {"PBEsol": 1.04, "r²SCAN": 1.05, "RPBE": 1.04}, "migration_dipole_eV": {"PBEsol": [4.2, 4.2, -8.0, 0.0, 0.0, 0.0], "r²SCAN": [4.0, 4.0, -8.0, 0.0, 0.0, 0.0], "RPBE": [3.9, 3.9, -7.4, 0.0, 0.0, 0.0]}, "migration_volume_Å3": {"PBEsol": 0.1, "r²SCAN": 0.0, "RPBE": 0.1}, "slopes_of_the_barrier": {"meV_per_%_of_biaxial_strain": {"(1 1 0), (1 -1 0)": {"PBEsol": 82, "r²SCAN": 82, "RPBE": 74}, "(1 0 -1), (1 0 1), (0 1 -1), (0 1 1)": {"PBEsol": -43, "r²SCAN": -41, "RPBE": -39}}, "meV_per_%_of_strain_under_uniaxial_stress": {"[1 0 0], [0 1 0]": {"PBEsol": -56, "r²SCAN": -55, "RPBE": -52}, "[0 0 1]": {"PBEsol": 112, "r²SCAN": 110, "RPBE": 104}}}, "classical_rates_with_an_assumed_prefactor_of_1e13_per_s": {"at_400_°C": {"log10_of_hops_per_s": {"PBEsol": 5.2, "r²SCAN": 5.1, "RPBE": 5.2}, "factor_at_1_GPa_of_pressure": {"PBEsol": 0.99, "r²SCAN": 1.0, "RPBE": 0.99}, "range_of_the_methods_in_decades": 0.1}}}, "agreement_of_the_methods": "Each of the defect's volumes and slopes has 3 methods. Of the 6 that aren't close to zero, they agree on every sign, and their range is a median 7% of the largest size.", "series_in_PBEsol": {"hydrostatic_pressure": {"volume_change_%": [-1.5, 0.0, 1.5], "pressure_GPa": [3.18, 0.0, -3.0], "lowest_form": {"mean_distance_from_B_to_its_6_nearest_Ta_Å": [2.192, 2.201, 2.21]}, "saddle": {"mean_distance_from_B_to_its_4_nearest_Ta_Å": [2.11, 2.12, 2.13]}, "barrier_eV": [1.046, 1.044, 1.042]}, "biaxial_strain_on_(1 1 0)_unless_another_is_named": {"strain_%": [-2.0, -1.0, 0.0, 1.0, 2.0], "stress_GPa": [-6.45, -3.11, 0.0, 2.81, 5.25], "volume_change_per_unit_strain": 0.96, "lowest_form": {"plane": ["(1 1 0)", "(1 1 0)", null, "(1 0 -1)", "(1 0 -1)"], "mean_distance_from_B_to_its_6_nearest_Ta_Å": [2.189, 2.195, 2.201, 2.205, 2.21]}, "saddle": {"plane": ["(1 1 0)", "(1 1 0)", null, "(1 0 -1)", "(1 0 -1)"], "mean_distance_from_B_to_its_4_nearest_Ta_Å": [2.122, 2.12, 2.12, 2.129, 2.139]}, "barrier_eV": [0.938, 0.993, 1.044, 1.063, 1.073]}, "uniaxial_stress_along_[1 0 0]_unless_another_is_named": {"strain_%": [-1.0, 0.0, 1.0], "stress_GPa": [-1.66, 0.0, 1.61], "volume_change_per_unit_strain": 0.26, "lowest_form": {"direction": ["[1 0 0]", null, "[0 1 0]"], "mean_distance_from_B_to_its_6_nearest_Ta_Å": [2.199, 2.201, 2.201]}, "saddle": {"direction": ["[0 0 1]", null, "[1 0 0]"], "mean_distance_from_B_to_its_4_nearest_Ta_Å": [2.126, 2.12, 2.125]}, "barrier_eV": [0.976, 1.044, 1.08]}}, "run_times": ["PBEsol relaxation and search for lower states of the perfect supercell, in the DFT code (128 atoms): 106 s on 32 vCPUs (AMD EPYC).", "PBEsol relaxation and search for lower states, in the DFT code (129 atoms): 594 s on 32 vCPUs (Intel Xeon).", "PBEsol relaxations and searches for lower states under strain of the perfect supercell, in the DFT code, 6 runs (128 atoms): 295 to 2,877 s each on 32 vCPUs (AMD EPYC, Intel Xeon).", "PBEsol relaxations and searches for lower states under strain, in the DFT code, 3 runs (129 atoms): 859 to 3,367 s each on 32 vCPUs (AMD EPYC, Intel Xeon).", "PBEsol saddle search, in the DFT code (129 atoms): 1,283 s on 32 vCPUs (Intel Xeon).", "PBEsol saddle search and search for lower states, in the DFT code (129 atoms): 384 s on 32 vCPUs (AMD EPYC).", "PBEsol saddle searches and searches for lower states under strain, in the DFT code, 3 runs (129 atoms): 811 to 3,176 s each on 32 vCPUs (AMD EPYC, Intel Xeon).", "r²SCAN relaxation and search for lower states of the perfect supercell, in the DFT code (128 atoms): 153 s on 32 vCPUs (AMD EPYC).", "r²SCAN relaxation and search for lower states, in the DFT code (129 atoms): 3,880 s on 32 vCPUs (Intel Xeon).", "r²SCAN saddle search and search for lower states, in the DFT code (129 atoms): 936 s on 32 vCPUs (Intel Xeon).", "RPBE relaxation and search for lower states of the perfect supercell, in the DFT code (128 atoms): 99 s on 32 vCPUs (AMD EPYC).", "RPBE relaxation and search for lower states, in the DFT code (129 atoms): 1,085 s on 32 vCPUs (Intel Xeon).", "RPBE saddle search and search for lower states, in the DFT code (129 atoms): 523 s on 32 vCPUs (AMD EPYC)."]}